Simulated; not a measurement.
{"formula": "K2IBr", "space_group": "Pmmn", "property": "effective masses", "method": {"name": "r²SCAN+rVV10 without spin–orbit coupling or phonons, as the bare bands' conductivity masses, averaged over each edge's carriers at 300 K", "program": "The DFT code and BoltzTraP2 26.3.1", "known_error": "In our tests against HSE06 with spin–orbit coupling, r²SCAN's mean masses were 8% off for the electrons of 12 semiconductors and 13% off for the holes of nine, which were mostly too light."}, "notes": ["A carrier's mass is the harmonic mean over directions.", "The distance to the next band is the least at one k-point, among the states within 0.1 eV of the edge.", "Spin–orbit coupling on its heavy atoms can change the masses markedly.", "The remaining notes are on the crystal's structure and ground state.", "The gap of a halide in r²SCAN+rVV10 is typically 25 to 35% too narrow, by our tests.", "With spin–orbit coupling a gap in r²SCAN+rVV10 is usually too narrow, so it needn't be nearer the real one than the gap without."], "values": {"electron_mass_mₑ": 0.37, "electron_masses_by_direction_mₑ": {"along c": 0.37, "along b": 0.37, "along a": 0.38}, "electron_density_of_states_mass_mₑ": 0.36, "effective_density_of_conduction_states_at_300_K_per_cm3": 5.5e+18, "conduction_bottom_at": "Γ", "distance_to_the_next_conduction_band_eV": 0.9, "hole_mass_mₑ": 2.0, "hole_masses_by_direction_mₑ": {"along a": 0.81, "along b": 4.2, "along c": 27}, "hole_density_of_states_mass_mₑ": 2.8, "effective_density_of_valence_states_at_300_K_per_cm3": 1.2e+20, "valence_top_at": "Γ", "distance_to_the_next_valence_band_eV": 0.06}, "structure": {"origin_choice": 2, "cell": {"a": 4.77, "b": 6.806, "c": 9.604}, "sites": [["K", "2a", 0.25, 0.25, 0.1115], ["K", "2a", 0.25, 0.25, 0.6414], ["I", "2b", 0.25, 0.75, 0.6261], ["Br", "2b", 0.25, 0.75, 0.1208]], "relaxed_in": "r²SCAN+rVV10", "starting_structure": "a calculated one from the Alexandria database"}, "ground_state": {"method": "r²SCAN+rVV10", "program": "dft", "energy_above_hull_meV_per_atom": 8, "magnetic_order": "none"}, "run_times": {"this_property": ["r²SCAN+rVV10 single point with band energies, 2 runs (8 atoms, 36 k-points): 14 s (bands at 35 k-points) and 16 s (bands at 42 k-points) on 4 vCPUs (Intel Xeon).", "r²SCAN+rVV10 single point with band energies, 4 runs (8 atoms, 36 k-points): from 9 s (bands at 245 k-points) to 16 s (bands at 320 k-points) on 16 vCPUs (Intel Xeon), summing to 50 s.", "BoltzTraP2, band interpolation and Boltzmann transport (8 atoms, 5 bands, 403 irreducible k-points): 10 s on 4 vCPUs (Intel Xeon).", "Together these used 16 vCPU-minutes."]}}